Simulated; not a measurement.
{"formula": "Al2GeO4F2", "space_group": "Pnma", "property": "point defect", "of": {"defect": "Mg on Al's site"}, "method": {"name": "r²SCAN supercell at one k-point, searched from several starting structures in PBEsol, corrected for its size, and set against HSE06's band edges", "program": "VASP 6.6.1, with our DFT code for the band edges and the permittivity, and pydefect 0.10.1 for the correction", "known_error": "Twenty-four acceptors' levels were 0.26 eV from measured ones on average, and mostly too deep, and localised holes were up to 0.8 eV too deep; formation energies were 0.5 eV off for Schottky and Frenkel pairs, nearly all in halides, and a like calculation of neutral oxygen vacancies was 0.8 eV off."}, "notes": ["Charges from +1 to −1 were calculated, in a supercell of 72 atoms whose images lie 9.5 Å apart. There, at one mean-value k-point, away from Γ, VASP relaxed eight defect structures with PBEsol, and then, with r²SCAN, the best at each charge that the defect held. A relaxation stops, often at its first step in the second functional, once it is predicted to gain under 4 meV more in the first or 8 meV in the second, and that gain is counted. One that runs out of steps may have up to 50 meV left. The size correction (after Kumagai and Oba) uses a static permittivity of 6.6 to 7.0 by axis.", "The remaining notes are on the crystal's structure and ground state.", "The gap in r²SCAN is typically 20 to 30% too narrow, by our tests."], "caution": "Some of these results are doubtful; see the notes after them.", "values": {"host_band_gap_eV": 6.47, "stable_charges": [0, -1], "further_charges_may_be_stable": true, "transition_levels": [{"charges": "0/-1", "above_valence_band_eV": 1.93, "below_conduction_band_eV": 4.54, "kind": "hole localised at the defect"}], "formation_energy_with_fermi_level_at_valence_band_top_eV": {"0": 1.83, "-1": 3.76}, "formation_energy_with_fermi_level_in_mid_gap_eV": 0.53, "growth_for_these_energies": {"favours_the_defect": "most", "chemical_potentials_from_elements_at_0_K_eV": {"Mg": -5.2, "Al": -6.7}, "in_equilibrium_with": ["O₂ gas at 1000 K and 1 bar", "solid MgF₂ from the Materials Project", "solid MgGeO₃ from the Materials Project"]}, "unpaired_electrons": {"0": 1, "-1": 0}, "capture_of_a_carrier": {"charge_before": 0, "captures": "electron", "zero_phonon_line_eV": 4.54, "relaxation_energy_eV": 1.46, "mean_phonon_energy_meV": 66, "huang_rhys_factor": 22.0, "classical_barrier_to_nonradiative_capture_eV": 1.62, "emission_peak_if_radiative_eV": 3.08, "emission_width_at_300_K_eV": 0.79}}, "structure": {"cell": {"a": 8.988, "b": 8.529, "c": 4.758}, "sites": [["Al", "8d", 0.131, 0.082, 0.093], ["Ge", "4c", 0.4399, 0.25, 0.9003], ["O", "4c", 0.0345, 0.25, 0.2786], ["O", "4c", 0.2462, 0.25, 0.9563], ["O", "8d", 0.0088, 0.5838, 0.2063], ["F", "8d", 0.249, 0.5534, 0.8959]], "relaxed_in": "r²SCAN", "starting_structure": "a measured one from the Crystallography Open Database"}, "ground_state": {"method": "r²SCAN", "program": "our DFT code", "energy_above_hull_meV_per_atom": 0, "magnetic_order": "none"}, "notes_on_the_results": {"notes": ["Aligned by the mean electrostatic potential, HSE06's valence-band top lies 0.92 eV below r²SCAN's, and its conduction-band bottom 0.30 eV above r²SCAN's, whose gap is 5.25 eV with the supercell's settings. Unless it is said below, a deep level stays put while those edges move, so its depth changes by that edge's shift.", "At the level (0/−1) the hole is localised on a single O (one with 1 Al, 1 Ge and 1 Mg neighbours). Its energy is taken from the orbital that it empties, in the distorted cell with that orbital filled, since r²SCAN would spread it out, and moves with the valence-band top from r²SCAN to HSE06. It isn't known whether the defect can turn positive, since no starting structure put a second hole into the first one's distortion.", "At a charge of −1, it has 2 F at 1.91 Å and 4 O at 1.97 to 2.02 Å, where Al had 2 F at 1.82 Å and 4 O at 1.87 to 1.90 Å. At a charge of 0 the defect has the localised hole. 84% of its orbital is on one O. The O's bond to Ge, of 1.73 Å, lengthens by 0.12 Å, its bond to Al, of 1.84 Å, lengthens by 0.17 Å, and its bond to Mg, of 2.01 Å, lengthens by 0.11 Å.", "At a charge of 0 the defect can capture an electron from the conduction-band bottom, which frees 4.54 eV. The atoms then move, by 2.1 amu^½ Å in mass-weighted distance, and give 1.46 eV to phonons, so the emission peaks at 3.08 eV. Of that relaxation, 0.45 eV is the correction for the cell's size, mostly for the ions' polarisation beyond it. The motion and its forces are only those within the cell. By the forces that set off that motion, the phonons' mean energy is 66 meV, and so the Huang–Rhys factor is 22. That makes the band 0.73 eV wide at half its height in the cold, and 0.79 eV at 300 K. The two states' parabolas cross 1.6 eV up, which is the classical barrier to capture without light. Any error in HSE06's gap passes into these energies. Stiff modes rule the phonons' mean energy, so the Huang–Rhys factor is a lower bound. The electron is taken from its band's edge, though by this method it first traps itself in this crystal, by 0.31 eV, which would lower the zero-phonon line by as much. In our tests in GaN, this method's emission peaks were 0.15 to 0.9 eV too low.", "By this method a hole also traps itself in the perfect crystal, by 0.92 eV, so no more than the rest of its depth binds it to the defect.", "F₂ and O₂ are taken as no richer than at 1000 K and 1 bar, and all else is at 0 K. With the Fermi level less than 2.71 eV below the conduction-band bottom its energy is below zero, so it would form until it had pushed the Fermi level back.", "Only the nearest neighbours are listed, so longer bonds may be left out. HSE06 often makes so wide a gap too narrow, by a few tenths of an eV or, in the widest, by over 2 eV, so levels may lie further from one edge or both than is given, and one just inside the true gap may be missed. The edges' error also passes into the formation energies of charged states, and of those with a shallow or localised carrier."]}, "run_times": {"this_property": ["Our DFT code, r²SCAN single point (36 atoms, 24 k-points): 13 s on 4 vCPUs (AMD EPYC).", "Our DFT code, HSE06 single point (36 atoms, 16 k-points): 64 s on 16 vCPUs (AMD EPYC).", "Our DFT code, r²SCAN single point with band energies (36 atoms, 54 k-points, bands at 4 k-points): 11 s on 16 vCPUs (AMD EPYC).", "Our DFT code, r²SCAN DFPT Γ-point phonons, permittivity and Born charges with their ground state (36 atoms, 24 k-points, further k-points of its own for the field's response): 81 s on 16 vCPUs (AMD EPYC).", "pydefect, finite-size charge corrections, 15 runs: 2 to 3 s each on 4 vCPUs (AMD EPYC), summing to 31 s.", "Its runs, timed or not, include those on the perfect crystal, and any on an element, but not those behind its hull of competing phases."]}}